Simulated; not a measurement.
{"film": "amorphous In–Ga–Zn oxide (In:Ga:Zn = 1:3:2)", "defect": "one added H", "method": "Plane-wave PAW DFT in VASP 6.6.1, with the potentials In_d, Ga_d_GW, Zn, O and H, at 450 eV, in a periodic amorphous cell of about 72 metal atoms, made self-consistent at the one k-point (¼, ¼, ¼). Each run begins with a rough one in PBEsol, which in a charged cell gives a BRMIX warning, as it starts from neutral atoms. Every run is a single point at a structure that r²SCAN relaxed in our DFT code, in a cell that a learned potential had quenched. A defect's structure is a minimum from a search about one site. It needn't be the lowest there, nor its charge the stable one. The cell has one defect for about 100 O, and a uniform background cancels any charge. Its O are matched to the perfect film's by the least movement, which also names any vacant site, and a distance from the defect is from the nearest of that site and its H. The O K edge is the absorption of X-rays by one O's 1s electron, in the dipole approximation, as the mean of three polarisations. The cell is made self-consistent, without spin, with a whole 1s electron or half of one taken from that O and from the cell, in the meta-GGA r²SCAN or LAK. With that density held, the empty levels are found at four special k-points. A line's energy is its level, plus the cost in total energy of the whole hole in the same functional, plus one constant for each method, which puts crystalline ZnO's highest peak at 537.6 eV, the median of seven published spectra, which span 1.1 eV. Lines are Gaussians, 1 eV wide at half height, and there are no vibrations or excitations of a second electron. Everything is for 528 to 548 eV. The edge is where the cross-section first reaches 0.25 Mb, the mean energy is weighted by it, and a peak is a maximum that stands out by 3% of the highest. An initial-state shift is the depth of r²SCAN's 1s level with no hole, less the mean in the perfect cell. For that, the levels of the half of the atoms that lie furthest from the defect are aligned with the perfect cell's. The O is the hydroxyl's, or at a vacancy the one within 4 Å whose level the vacancy changes most, up or down. It's compared with the O at the same site of the perfect film. A film's spectrum would be the mean over all its O. The initial-state shifts aren't corrected for the charged defect's periodic images or background. In, Ga and Zn count as bonded to O within 2.65, 2.35 and 2.5 Å, and to H within 2.45, 2.2 and 2.25, and H to O within 1.3.", "film's_making": "The film is modelled by 8 cubic, periodic and stoichiometric cells of 168 atoms, with no surface and no hydrogen of their own. A learned potential cooled each from a melt, at 10 K/ps from 1,900 to 700 K, at no pressure. r²SCAN relaxed the cells to zero pressure, though a cube keeps a shear stress of about 1 GPa, and aged them: it put a vacancy (neutral, and +2) or a proton at each O, or a hydride beside each metal atom, relaxed, undid that and relaxed again, and kept any form that was over 0.04 eV lower with no O–O or metal–metal bond. A wider search can still find lower ones. A sputtered or ALD film isn't made so, and its structure may differ.", "known_errors": "At three sites in r²SCAN with a whole hole, a 3×3×3 mesh in place of the four k-points changed the cross-section by 1% on average, and moved the edge and peaks by at most 0.1 eV, though a faint peak can come or go. No larger cell was tried, and no second code has repeated a spectrum.", "lab_check": "Six measured peaks of crystalline β-Ga₂O₃, In₂O₃ and Mg(OH)₂ were compared with our nearest ones. On the scale that we had fixed beforehand, from the highest peaks of ZnO and MgO, r²SCAN's with a whole hole were 1.0 eV off on average, or 30% of the peaks' spacing, which misses our bar of 15%. That matched different peaks of MgO, so after seeing the spectra we set the scale here on ZnO alone. On it the miss is 0.5 eV (15%) with a whole hole in either functional, which is no fresh test. Half a hole does as well on the oxides, but gives no separate first peak in the hydroxide. The heights weren't checked, and we found no measured spectrum of a film like these or of a defect.", "series": "O K edges: added H atoms in amorphous In–Ga–Zn oxide (In:Ga:Zn = 1:3:2)", "cell": {"name": "cell 2, site 85", "atoms_with_no_defect": "In12 Ga36 Zn24 O96", "side_Å": 12.81, "film's_density_g/cm³": 5.48}, "charge": "+1", "hydrogen_is": "a hydroxyl", "atoms_within_4_Å_of_the_defect_or_described_below,_by_their_numbers_in_this_cell,_xyz_in_Å": "H 168: 0.00 0.00 0.00; O 78: 0.27 -0.55 -0.75; O 99: -0.56 2.22 -0.52; O 110: 0.04 -1.23 2.02; Zn 69: -1.77 -0.67 1.49; In 10: 0.23 0.97 -2.21; Zn 54: 1.07 -2.21 0.11; Zn 59: 1.75 -0.15 2.01; O 124: 1.83 1.61 1.21; Zn 58: -1.48 -1.58 -1.66; O 85: -2.74 -0.93 -0.24; Ga 39: 0.55 2.85 0.77; O 166: -2.16 1.12 1.89; O 131: -1.94 0.47 -2.46; O 143: -0.72 -3.09 -0.47; O 125: 2.59 -1.65 1.15; O 129: 2.39 1.80 -1.58; Ga 14: -3.48 0.39 -1.29; Ga 29: -2.20 3.05 -0.54; O 115: 1.51 -0.11 -3.55", "O": "atom 78", "is": "a hydroxyl's O", "neighbours_(and_how_many_O_each_metal_has)": "Zn at 2.03 Å (5 O), In at 2.11 Å (6 O), Zn at 2.23 Å (6 O); H at 0.967 Å", "from_the_defect_Å": 0.97, "in_the_perfect_film": "Zn at 1.94 Å (4 O), In at 2.05 Å (6 O), Zn at 2.07 Å (6 O), Zn at 2.14 Å (5 O)", "moved_from_there_Å": 0.31, "initial-state_shift_in_r²SCAN_eV": 0.78, "of_which_the_change_from_the_perfect_film_eV": 1.49, "absorption_in_the_perfect_film": {"cross-section_in_Mb_at_every_0.5_eV_from_528_eV": {"r²SCAN, whole hole": "0.00 0.00 0.00 0.00 0.00 0.02 0.08 0.18 0.30 0.44 0.60 0.71 0.90 1.04 1.07 1.01 0.81 0.66 0.59 0.57 0.62 0.70 0.77 0.77 0.72 0.65 0.53 0.46 0.45 0.41 0.38 0.34 0.31 0.29 0.29 0.32 0.35 0.34 0.31 0.32 0.34", "r²SCAN, half a hole": "0.00 0.00 0.00 0.00 0.02 0.05 0.12 0.20 0.31 0.45 0.57 0.68 0.81 0.97 1.15 1.13 0.94 0.79 0.70 0.71 0.79 0.88 0.92 0.93 0.90 0.78 0.69 0.66 0.60 0.56 0.50 0.43 0.37 0.35 0.37 0.40 0.39 0.36 0.36 0.37 0.37", "LAK, whole hole": "0.00 0.00 0.00 0.00 0.01 0.03 0.10 0.20 0.31 0.46 0.60 0.74 0.95 1.03 1.03 0.95 0.74 0.61 0.56 0.56 0.60 0.67 0.74 0.73 0.67 0.60 0.49 0.44 0.43 0.40 0.37 0.33 0.30 0.29 0.29 0.32 0.34 0.33 0.32 0.33 0.35"}, "peaks_in_eV_(and_Mb)": {"r²SCAN, whole hole": "535.0 (1.07), 539.2 (0.78), 546.1 (0.35)", "r²SCAN, half a hole": "535.2 (1.18), 539.6 (0.93), 545.7 (0.40)", "LAK, whole hole": "534.5 (1.03), 539.2 (0.74)"}, "edge_eV": {"r²SCAN, whole hole": 531.81, "r²SCAN, half a hole": 531.78, "LAK, whole hole": 531.75}, "mean_energy_eV": {"r²SCAN, whole hole": 538.47, "r²SCAN, half a hole": 538.74, "LAK, whole hole": 538.43}}, "absorption_with_the_defect": {"cross-section_in_Mb_at_every_0.5_eV_from_528_eV": {"r²SCAN, whole hole": "0.00 0.00 0.00 0.00 0.00 0.00 0.00 0.00 0.01 0.04 0.14 0.32 0.62 1.01 1.26 1.10 0.83 0.77 0.93 0.98 0.89 0.81 0.76 0.74 0.75 0.81 0.85 0.78 0.66 0.59 0.54 0.51 0.52 0.50 0.42 0.33 0.27 0.26 0.26 0.27 0.27", "r²SCAN, half a hole": "0.00 0.00 0.00 0.00 0.00 0.00 0.00 0.00 0.01 0.04 0.10 0.18 0.30 0.49 0.75 1.00 1.00 0.88 0.95 0.98 0.93 0.88 0.85 0.88 0.96 1.08 1.11 0.97 0.86 0.78 0.72 0.73 0.75 0.70 0.55 0.43 0.37 0.34 0.34 0.33 0.33", "LAK, whole hole": "0.00 0.00 0.00 0.00 0.00 0.00 0.00 0.00 0.01 0.05 0.16 0.35 0.64 1.03 1.24 1.06 0.81 0.82 0.95 0.97 0.87 0.77 0.72 0.70 0.71 0.76 0.80 0.77 0.67 0.59 0.54 0.50 0.49 0.48 0.41 0.32 0.27 0.26 0.26 0.27 0.26"}, "peaks_in_eV_(and_Mb)": {"r²SCAN, whole hole": "535.0 (1.27), 537.4 (0.99), 540.9 (0.85)", "r²SCAN, half a hole": "535.7 (1.04), 537.3 (0.99), 540.8 (1.12)", "LAK, whole hole": "535.0 (1.24), 537.3 (0.98), 541.1 (0.81)"}, "edge_eV": {"r²SCAN, whole hole": 533.34, "r²SCAN, half a hole": 533.81, "LAK, whole hole": 533.28}, "mean_energy_eV": {"r²SCAN, whole hole": 539.29, "r²SCAN, half a hole": 540.08, "LAK, whole hole": 539.23}}, "change_from_the_perfect_film_eV": {"edge": {"r²SCAN, whole hole": 1.53, "r²SCAN, half a hole": 2.03, "LAK, whole hole": 1.53}, "mean energy": {"r²SCAN, whole hole": 0.82, "r²SCAN, half a hole": 1.34, "LAK, whole hole": 0.8}}, "run_times": ["r²SCAN ground state, with core levels and field gradients, in VASP, 2 runs (168 to 169 atoms): 660 to 1,004 s each on 16 vCPUs (AMD EPYC, Intel Xeon).", "r²SCAN single point with a core hole, and its absorption at that density, in VASP, 2 runs (168 to 169 atoms): 2,090 to 2,132 s each on 16 vCPUs (AMD EPYC, Intel Xeon).", "r²SCAN single point with half a core hole, and its absorption at that density, in VASP, 2 runs (168 to 169 atoms): 2,314 to 3,005 s each on 16 vCPUs (AMD EPYC).", "LAK single point with a core hole, and its absorption at that density, in VASP, 2 runs (168 to 169 atoms): 2,523 to 2,794 s each on 16 vCPUs (AMD EPYC, Intel Xeon).", "LAK ground state, with core levels and field gradients, in VASP, 2 runs (168 to 169 atoms): 594 to 600 s each on 16 vCPUs (AMD EPYC, Intel Xeon)."]}